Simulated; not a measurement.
{"formula": "YZr3F15", "space_group": "C2/c", "property": "orbital make-up of the electronic states", "method": {"name": "r²SCAN, with Löwdin's projections of the states", "program": "our DFT code", "known_error": "In our tests on 61 crystals, our DFT code and VASP agreed within 0.05 eV on a centre and 1 point on a share nine times in ten, but another choice of orbitals often changes a share by 10 to 60% of itself, and typically moves a centre by 0.1 eV, or by 0.3 for an early metal's d and 0.7 for a metal's p."}, "notes": ["Our DFT code projects the states on free atoms' orbitals, made orthogonal by Löwdin's method, and our own script averages over energy, so counts and shares are approximate.", "A shell's centre is the mean energy of the middle 80% of its filled states, over all its element's atoms, and its marks are the means around their 10% and 90% points. Its count includes its share of the bonds, so a formally empty shell has one too.", "What a shell has below the lowest energy that is counted, as in the 2s bands of N, O and F, is left out, so its count can be short.", "Energies are from the valence-band top, and states are counted down to −12 eV. A shell may have gaps between its marks, so its centre is a mean and needn't be a level. Weight in a distant band can pull a mark far out, and the centre too.", "The shares of the highest filled and the lowest empty state are means over any states that are degenerate with them. Those within 0.3 eV can differ, since a flatter band nearby can outweigh that state.", "The rest of the states lies in shells that aren't named, such as most elements' outer s, or in no orbital, as between the atoms. Most metals' empty p shells aren't projected on, so their neighbours' counts and shares take in part of that weight.", "The d shell of Y is wide enough to take in part of the neighbours' states, so its weight in the filled states can be too high.", "The remaining notes are on the crystal's structure and ground state.", "The gap of a halide in r²SCAN is typically 25 to 35% too narrow, by our tests."], "structure": {"cell": {"a": 10.419, "b": 12.389, "c": 8.096, "beta": 106.06}, "sites": [["Y", "4e", 0, 0.1779, 0.25], ["Zr", "4e", 0, 0.7535, 0.25], ["Zr", "8f", 0.2121, 0.4661, 0.3262], ["F", "4e", 0, 0.4678, 0.25], ["F", "8f", 0.0263, 0.2545, 0.003], ["F", "8f", 0.1263, 0.0631, 0.1481], ["F", "8f", 0.1414, 0.3639, 0.7794], ["F", "8f", 0.1418, 0.1317, 0.7797], ["F", "8f", 0.1493, 0.1022, 0.4707], ["F", "8f", 0.1535, 0.3091, 0.3177], ["F", "8f", 0.1648, 0.4843, 0.0543]], "relaxed_in": "r²SCAN", "starting_structure": "a calculated one from the Alexandria database"}, "values": {"filled_shells": {"Y 4d": {"electrons_per_atom": 0.9, "centre_eV": -2.55, "lower_mark_eV": -3.5, "upper_mark_eV": -1.1}, "Zr 4d": {"electrons_per_atom": 1.4, "centre_eV": -3.03, "lower_mark_eV": -3.9, "upper_mark_eV": -1.6}, "F 2p": {"electrons_per_atom": 5.5, "centre_eV": -1.73, "lower_mark_eV": -3.4, "upper_mark_eV": -0.4}}, "shares_within_0.3_eV_of_the_valence_band_top_percent": {"F 2p": 99, "Zr 4d": 1}, "shares_within_0.3_eV_of_the_conduction_band_bottom_percent": {"Zr 4d": 86, "F 2p": 11, "Y 4d": 1, "the rest": 2}, "shares_of_the_highest_filled_state_percent": {"F 2p": 99}, "shares_of_the_lowest_empty_state_percent": {"Zr 4d": 88, "F 2p": 10, "Y 4d": 1, "the rest": 2}}, "ground_state": {"method": "r²SCAN", "program": "our DFT code", "energy_above_hull_meV_per_atom": 1, "magnetic_order": "none"}, "run_times": {"this_property": ["Our DFT code, r²SCAN single point with density of states (38 atoms, 4×4×4 k-mesh, 7×7×7 k-mesh for the density of states): 81 s on 16 vCPUs (AMD EPYC)."]}}